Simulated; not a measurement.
{"formula": "LiEu2Fe2N3", "space_group": "C2/c", "property": "Mössbauer parameters", "of": {"nucleus": "151Eu"}, "method": {"name": "r²SCAN", "program": "dft", "known_error": "In our tests its isomer shifts missed 26 measured ones by 1.3 mm/s on average, of a range of 14."}, "notes": ["The parameters are for atoms at rest. Velocities are for the γ ray of 21.54 keV. The coupling is eQVzz, for the ground level's tabulated quadrupole moment Q of +903 mb (Stone, IAEA, INDC(NDS)-0833, 2021).", "The isomer shift is against EuF₃, from the density at the nucleus by a straight line that is fitted to the measured shifts of 26 sites. It spreads the shifts of Eu(II) about half as widely again as they are measured. For Eu(III) it has held only in oxides and a fluoride. Beside Cl and Br, r²SCAN left that ion partly divalent, and its shift 4 mm/s too low. We haven't compared this nucleus's calculated couplings with measured ones.", "Spin–orbit coupling is left out, which can move the gradients at and beside Eu. In our tests it moved some heavy elements' by next to nothing, and Bi's in Bi₂Se₃ by over half.", "The gradients are those of the magnetic state, whose order, uneven filling of the orbitals or slight distortion can give a site a gradient or an asymmetry that the structure's symmetry forbids.", "In a metal, Eu that is really trivalent or of intermediate valence can come out too nearly divalent, with a shift that is several mm/s too low.", "A range runs over a site's atoms, which the magnetic state makes differ.", "The remaining notes are on the crystal's structure and ground state.", "r²SCAN can make the volume of a compound of divalent Eu 5% too small. It also binds trivalent Eu too weakly, by about 0.6 eV for each Eu atom beyond its usual error, in our test against measurement.", "r²SCAN can give a metal moments that are too large, or that the real one lacks, and can choose the wrong order."], "caution": "The crystal's structure or ground state is in some doubt; see the notes after the results.", "values": {"sites": {"Eu": {"isomer_shift_mm_per_s": {"from": -7.8, "to": -7.6}, "quadrupole_coupling_mm_per_s": {"from": -15.95, "to": -14.15}, "Vzz_1e21_V_per_m2": {"from": -12.7, "to": -11.3}, "asymmetry": {"from": 0.56, "to": 0.67}}}}, "structure": {"cell": {"a": 6.435, "b": 11.075, "c": 6.419, "beta": 93.31}, "sites": [["Li", "4e", 0, 0.1871, 0.25], ["Eu", "8f", 0.2436, 0.0672, 0.9041], ["Fe", "8f", 0.1277, 0.2972, 0.6069], ["N", "4e", 0, 0.5794, 0.25], ["N", "8f", 0.1388, 0.1343, 0.523]], "relaxed_in": "r²SCAN", "starting_structure": "a guess, made by putting other elements into another crystal's structure, and relaxing or resizing it with learned potentials"}, "ground_state": {"method": "r²SCAN", "program": "dft", "energy_above_hull_meV_per_atom": 0, "magnetic_order": "ferrimagnetic", "kind_of_order_is_decided_in_this_method": false}, "notes_on_the_results": {"notes": ["No hyperfine field is given, since in our tests at Eu and Gd its contact part was 3 to 8 times the whole measured field.", "The remaining notes are on the crystal's structure and ground state.", "The magnetic order is undecided, since the lowest states are too close to rank with confidence.", "In its magnetic order, a distortion shifts atoms by up to 0.02 Å, which is averaged out in the structure that is given.", "r²SCAN puts europium's filled 4f states too high, which often closes a gap, and then makes its magnetic order unreliable. In that functional the crystal's electrons nearly fill whole bands, so the real one may well be a semiconductor."]}, "run_times": {"this_property": ["r²SCAN single point with electric field gradients, 2 runs (16 atoms, spin-polarised): 2.5 min (384 k-points) and 6.4 min (900 k-points) on 16 vCPUs (AMD EPYC)."]}}